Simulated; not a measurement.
{"formula": "MgMoO4", "space_group": "P2/c", "property": "the electronic and static permittivities, Born charges and optical vibrations at Γ", "method": {"name": "the dielectric response, starting from the crystal as relaxed in r²SCAN", "program": "our DFT code", "run_in": "r²SCAN", "as_run": ["Our DFT code calculated the response to a field and the vibrations at Γ by perturbation theory in r²SCAN, for the relaxed crystal."], "by_quantity": ["birefringence: r²SCAN, of the electrons alone, at long wavelengths; in size", "refractive index: r²SCAN, of the electrons alone, at long wavelengths"], "in_general": "Perturbation theory gives the electronic permittivity and, except in most magnets, the Born charges. Where it can't take the ground state's functional, another stands in. Harmonic vibrations give the ions' part. Against measurements, r²SCAN's electronic permittivity was typically 5% off (HSE06's 2%), at worst 31% high or 66% low, and the top frequency 3%. Across 120 crystals, r²SCAN's static permittivity was typically 4% off below 20, and 21% above. Our DFT code gives the electrons' response and force constants. A repeat uses VASP. Our own scripts take slopes where runs give only forces or Berry phases, impose symmetry and sum rules, find the modes, and apply Gonze and Lee's formulas.", "caveats": ["This is the dense wolframite form. The usual form is in C2/m, and is calculated apart."]}, "notes": ["Our DFT code calculated the response to a field and the vibrations at Γ by perturbation theory in r²SCAN, for the relaxed crystal."], "structure": {"cell": {"a": 4.691, "b": 5.701, "c": 4.884, "beta": 89.98}, "sites": [["Mg", "2e", 0, 0.177, 0.25], ["Mo", "2f", 0.5, 0.6895, 0.25], ["O", "4g", 0.2438, 0.1217, 0.5975], ["O", "4g", 0.2836, 0.3931, 0.0591]], "relaxed_in": "r²SCAN", "starting_structure": "a calculated one from the Materials Cloud three-dimensional crystals database, as copied in the data set Massive Atomic Diversity"}, "values": {"electronic_permittivity": 4.49, "static_permittivity": 14.5, "refractive_index": 2.118, "birefringence": 0.26, "lowest_optical_vibration_at_Γ_in_cm⁻¹": 110, "highest_vibration_at_Γ_without_the_longitudinal_shift_in_cm⁻¹": 903, "highest_vibration_at_Γ_with_the_longitudinal_shift_in_cm⁻¹": 923}, "notes_on_the_results": {"notes": ["Electronic permittivity ε∞, with the ions held: 4.28 along b, and from 4.03 to 5.15 in the plane of a and c, with a mean of 4.49. Well below the gap and above the vibrations, the mean gives a refractive index of 2.118, and the birefringence is 0.260.", "Born charges in e, as means over directions: Mg +2.70 (principal values +2.40, +2.47 and +3.22), Mo +5.59 (principal values +4.26, +5.29 and +7.23), O1 −1.99 (principal values −3.76, −1.24 and −0.98), O2 −2.15 (principal values −3.74, −1.78 and −0.94).", "Static permittivity, with the ions free and the cell held: 11.3 along b, and from 12.3 to 19.8 in the plane of a and c, with a mean of 14.5. Of the 9.98 that the ions add to the mean, 2.91 comes from the vibration at 244 cm⁻¹ (kinetic energy 78% O and 20% Mo), 1.22 from that at 582 cm⁻¹ (82% O and 18% Mo) and 0.93 from that at 362 cm⁻¹ (63% Mg and 31% O). The lowest vibration that adds 0.1 or more is at 184 cm⁻¹ (75% O and 22% Mg), and adds 0.88. The polar vibrations' mean frequency, weighted by what each adds and taken over inverse squares, is 288 cm⁻¹.", "Optical vibrations at Γ, without the longitudinal shift, run from 110 to 903 cm⁻¹, and number 33. The lowest one's kinetic energy is 78% Mo and 16% O, and the highest one's 92% O. With the field that a long polar wave brings, the highest frequency in any direction is 923 cm⁻¹, and that vibration's kinetic energy is 79% O and 19% Mo."]}, "run_times": {"this_calculation": ["Our DFT code, r²SCAN DFPT Γ-point phonons, permittivity and Born charges with their ground state (12 atoms, 108 k-points, further k-points of its own for the field's response): 21 s on 16 vCPUs (Intel Xeon)."]}}